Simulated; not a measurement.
{"formula": "Ca2Fe(BO3)2", "space_group": "P-1", "property": "band gap and magnetic moments under pressure", "method": {"name": "r²SCAN+U (U = 2.5 eV on Fe), from cells of slightly less and more volume with the shape and atoms relaxed, at 0 K", "program": "dft", "known_error": "In our tests of r²SCAN on nine mostly stiff crystals without moments, the gap's dE/d ln V was on average 1.0 eV from the measured one and its dE/dP 7 meV per GPa, though a soft crystal's error per GPa can be many times that, and those tests say nothing of a magnet's slopes."}, "notes": ["The remaining notes are on the crystal's structure and ground state.", "In our tests on oxides, the gap in r²SCAN with a U missed measured ones by 0.5 eV on average, and was about as often too wide as too narrow.", "r²SCAN+U can choose the wrong magnetic order, or give one to a crystal that really has none."], "caution": "The crystal's structure or ground state is in some doubt; see the notes after the results.", "structure": {"cell": {"a": 5.062, "b": 5.061, "c": 6, "alpha": 64.49, "beta": 87.95, "gamma": 59.84}, "sites": [["Ca", "2i", 0.1943, 0.5261, 0.6873], ["Fe", "1a", 0, 0, 0], ["B", "2i", 0.4538, 0.2063, 0.2438], ["O", "2i", 0.2225, 0.0125, 0.6837], ["O", "2i", 0.2691, 0.1485, 0.1378], ["O", "2i", 0.3243, 0.5022, 0.2731]], "relaxed_in": "r²SCAN+U (U = 2.5 eV on Fe)", "starting_structure": "a calculated one from the Alexandria database"}, "values": {"gap_slope_with_pressure_meV_per_GPa": -15.8, "gap_slope_with_log_volume_eV": 1.7, "least_direct_gap_slope_with_log_volume_eV": 1.76, "log_moment_slope_with_log_volume": 0.01, "hydrostatic_bulk_modulus_GPa": 107}, "ground_state": {"method": "r²SCAN+U", "program": "dft", "energy_above_hull_meV_per_atom": 27, "band_gap_eV": 3.24, "magnetic_order": "antiferromagnetic"}, "notes_on_the_results": {"notes": ["With 2% less and more volume (steps of 0.02 in ln V), and the shape and atoms relaxed, in the same magnetic order, the pressure changes by +2.37 and −1.93 GPa, which is a bulk modulus of 107 GPa. Each 1% of volume changes a by 0.32%, b by 0.35% and c by 0.54%, and the angles too.", "The r²SCAN+U gap changes by −36 meV when squeezed and by +32 meV when stretched, so dE/d ln V is 1.70 eV and dE/dP is −15.8 meV per GPa.", "The least direct gap changes by −38 meV when squeezed and by +33 meV when stretched, so its dE/d ln V is 1.76 eV and its dE/dP is −16.4 meV per GPa.", "The integral of the spin density's size, which is 0.36 μB per atom, changes by −0.02% when squeezed and by +0.04% when stretched, so d ln m/d ln V is 0.01.", "The remaining notes are on the crystal's structure and ground state.", "The lowest calculated mixture of competing phases rests on the fitted energy of Fe, with which that metal's compounds are usually off by 0.1 eV for each of its atoms, and seldom by over 0.3. Alloys and other metal-rich compounds of Fe are left out in r²SCAN+U, and one of them might lower the mixture."]}, "run_times": {"this_property": ["r²SCAN+U relaxation in a fixed cell, 11 runs (22 atoms, 192 k-points, spin-polarised): from 93 s to 2.7 min (both of those: 5 steps) on 16 vCPUs (Intel Xeon), summing to 22 min.", "r²SCAN+U single point with band energies, 3 runs (22 atoms, 192 k-points, spin-polarised): from 31 s (bands at 82 k-points) to 86 s (bands at 94 k-points) on 16 vCPUs (Intel Xeon), summing to 2.9 min.", "Together these used 6.6 vCPU-hours."]}}